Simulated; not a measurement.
{"title": "Dissociative adsorption, on bare amorphous Al₂O₃: HfCl₄ dissociates at its bond to Cl", "sort": "dissociative adsorption", "process": "Steps of this sort occur in chemical vapour and atomic layer deposition. These molecules and this surface are one of many combinations that were calculated for comparison, and need not be a working process.", "equation": "HfCl₄ → HfCl₃* + Cl*", "notation": "A star marks what is bound to the surface.", "surface": "bare amorphous Al₂O₃", "molecules": ["HfCl₄, hafnium tetrachloride"], "series": [{"series": "on several surfaces: HfCl₄ dissociates at its bond to Cl", "what_changes": "the surface", "here": "bare amorphous Al₂O₃"}, {"series": "on bare amorphous Al₂O₃: MCl₄ dissociates at its bond to Cl", "what_changes": "the central atom M", "here": "Hf"}, {"series": "on bare amorphous Al₂O₃: HfL₄ dissociates at its bond to L", "what_changes": "the ligand L", "here": "Cl"}], "method": {"slab": "The slab was cut from a glass that the learned potential PET-MAD-S 1.6 quenched from the melt, and that r²SCAN+rVV10 relaxed to zero stress. Its lower part is held, and carries three split water molecules. That potential placed the water, and annealed the slab, and r²SCAN+rVV10 then chose among several forms. This is one patch of 1.1 nm² of one glass, whose sites differ from each other and from other patches'. For this record DFT relaxed all but the 52 held atoms of the slab's 99 (Al₃₆H₆O₅₇), in a periodic cell of 10.36 by 10.70 Å at 90° (1.11 nm²) that is 27.5 Å high. Any DFT that went into making the slab beforehand, as for its lattice constants, was done in our DFT code, another plane-wave PAW code.", "dft": "Plane-wave PAW DFT in VASP 6.6.1, with a cutoff of 500 eV, the Γ point alone, Gaussian smearing of 0.01 eV and a dipole correction. Each gas is one molecule in a box, at the same cutoff. The PAW datasets are VASP's Al, Cl_h, H_GW, Hf_sv_GW and O_GW_new, whose projectors are applied in real space on slabs. Structures were converged on r²SCAN+rVV10's own forces, to 0.03 eV/Å unless a doubt says otherwise, by our optimiser, in which a learned potential only chooses the next point. Each energy is then a single point from a fresh start, with its total moment held at a whole number. Where a closed shell on a slab had orbitals that polarise easily, or a narrow gap, a start with opposed moments was tried too, and a triplet if that won, if the gap was narrow or, in r²SCAN+rVV10, if one atom had filled and empty levels close together. A molecule with a small gap was tried at other total moments. Other methods began from r²SCAN+rVV10's moments, and on a slab kept an open shell's total. The lowest state is given, and that search can miss a lower one. The values in HSE06-D3(BJ), rev-vdW-DF2 and RPBE are such single points on r²SCAN+rVV10's structures, and not those methods' own minima or saddles. RPBE has no dispersion term, so can put a state that dispersion binds, as it does a large adsorbed molecule, far too high. Short launches in RPBE start each run, seed its spins, and print the charges of r²SCAN+rVV10's orbitals, which they then hold still. Their energies and forces, of which VASP can warn, aren't used.", "search": "Paths were searched with the potential PET-MAD (PET-MAD-S 1.6, learned from r²SCAN without spin), with D3(BJ) added. From 16 choices of reacting atoms it relaxed 204 poses with the bonds half made, tried to climb from 33 of them to saddles, and drove the bonds from 20 other starts, and found 17 paths, repeats included. The choices were of these sorts: with the molecule's Hf brought to an O atom bonded to two Al, and its Cl to an Al atom bonded to three O, across the bond between those; with the molecule's Hf brought to an O atom bonded to two Al, and its Cl to an Al atom bonded to three O; with the molecule's Hf brought to an O atom bonded to three Al, and its Cl to an Al atom bonded to three O; with the molecule's Hf brought to an O atom bonded to two Al, and its Cl to an Al atom bonded to four O; with the molecule's Hf brought to an O atom bonded to two Al, and its Cl to an Al atom bonded to four O, across the bond between those; with the molecule's Hf brought to an O atom bonded to three Al, and its Cl to an Al atom bonded to three O, across the bond between those; with the molecule's Hf brought to an O atom bonded to two Al, and its Cl to an Al atom bonded to five O, across the bond between those; with the molecule's Hf brought to an O atom bonded to two Al, and its Cl to an Al atom bonded to one Al and four O. A second learned potential made 145 further searches for saddles and relaxed 200 poses of the adsorbed gas. 3 of the lowest paths were then tried in DFT. The record gives one that runs downhill from the gas if there is one, and otherwise the lowest, preferring those without side reactions. Each saddle has a negative curvature in DFT, and was followed down on both sides. A lower path, or another reaction altogether, may exist. Any barrier between the gas and the path's start wasn't searched for in DFT.", "zero_point_terms": "They are harmonic, from the vibrations of 13 atoms at and around the reacting bonds, with all the others held. Each is for r²SCAN+rVV10's own states, and needn't suit a method whose value is between others. DFT's are from central differences of 0.03 Å, which soften the turning of an X–H, so that a free H₂'s or HF's reads up to about 200i cm⁻¹. "}, "known_errors": ["This sort of step missed our check against measurements. Against 2 measured activation energies of water's and methanol's sticking on Si(001), with zero-point terms added, r²SCAN+rVV10 was off by 0.45 eV on average (123% of their mean size), and too low in each. On the same structures the error was 0.27 eV (74%) in HSE06-D3(BJ), 0.33 eV (92%) in rev-vdW-DF2, 0.15 eV (40%) in RPBE. An apparent activation energy of sticking is only a rough measure of the saddle's energy from the gas. No precursor was checked. These checks, and any counts of repeated searches, are from calculations in our DFT code, another code. On our DFT code's structures for 81 cases, VASP's barriers and energies differed from that code's by a mean 0.016 eV in r²SCAN+rVV10 (1.4% of their mean size), by 0.009 eV or less in HSE06-D3(BJ) and RPBE (under 1%), and by 0.031 eV in rev-vdW-DF2 (3%). In the 38 quickest of 64 cases that were repeated whole, r²SCAN+rVV10's values differed by a median 0.013 eV (1%). But three of those searches ended with another path or site, and had values up to fourfold, or 1.5 eV, apart.", "In 97 random steps of this kind, searched with one potential, a second search with twice the tries found a path more than 0.1 eV lower, or one with no barrier, in 16, where barriers averaged 0.9 eV. Three slower ones hadn't ended, and neither search can find a mechanism that wasn't among its routes.", "In our DFT code, a finer k-mesh moved barriers and reaction energies by under 0.01 eV on average (under 1%), and by 0.17 eV at most.", "Energies are electronic ones, extrapolated to no smearing, with no zero-point, thermal or entropy terms and no spin–orbit coupling. They hold for this slab and coverage, and the slab's size wasn't varied for this case."], "reacting_bonds": {"site_and_mechanism": "with the molecule's Hf brought to an O atom bonded to two Al, and its Cl to an Al atom bonded to one Al and four O", "bonds_to_form": ["Hf100–O71", "Cl101–Al75"], "bonds_to_break": ["Hf100–Cl101"]}, "outcome": "One saddle was found on the path.", "values": [{"quantity": "barrier", "definition": "The energy of the saddle less that of the path's start.", "eV": {"r²SCAN+rVV10": 0.13, "HSE06-D3(BJ)": 0.11, "rev-vdW-DF2": 0.13, "RPBE": 0.14}, "agreement": "The slab's 3 methods with dispersion span 0.02 eV, or 15% of r²SCAN+rVV10's value.", "zero_point_term_to_add_eV": {"r²SCAN+rVV10": 0.01}}, {"quantity": "saddle's energy from the gas", "definition": "The energy of the saddle less that of the reactants apart. It's negative where the saddle lies below the gas's level.", "eV": {"r²SCAN+rVV10": -3.01, "HSE06-D3(BJ)": -3.14, "rev-vdW-DF2": -2.72, "RPBE": -1.42}, "agreement": "The slab's 3 methods with dispersion agree on the sign, and span 0.42 eV, or 14% of r²SCAN+rVV10's value. RPBE, without dispersion, has the same sign as r²SCAN+rVV10.", "zero_point_term_to_add_eV": {"r²SCAN+rVV10": 0.03}}, {"quantity": "reverse barrier", "definition": "The energy of the saddle less that of the path's end.", "eV": {"r²SCAN+rVV10": 0.28, "HSE06-D3(BJ)": 0.3, "rev-vdW-DF2": 0.27, "RPBE": 0.23}, "agreement": "The slab's 3 methods with dispersion span 0.03 eV, or 11% of r²SCAN+rVV10's value.", "zero_point_term_to_add_eV": {"r²SCAN+rVV10": 0.0}}, {"quantity": "adsorption energy", "definition": "The energy of the path's start less that of the reactants apart. It's negative where the gas binds, before it reacts. Only places near the reacting sites were searched.", "eV": {"r²SCAN+rVV10": -3.14, "HSE06-D3(BJ)": -3.25, "rev-vdW-DF2": -2.85, "RPBE": -1.56}, "agreement": "The slab's 3 methods with dispersion agree on the sign, and span 0.40 eV, or 13% of r²SCAN+rVV10's value. RPBE, without dispersion, has the same sign as r²SCAN+rVV10.", "zero_point_term_to_add_eV": {"r²SCAN+rVV10": 0.02}}, {"quantity": "reaction energy", "definition": "The energy of the path's end less that of the reactants apart. It's negative where the step releases energy. The product is the minimum in which this path ends, and may not be the lowest.", "eV": {"r²SCAN+rVV10": -3.3, "HSE06-D3(BJ)": -3.44, "rev-vdW-DF2": -2.99, "RPBE": -1.65}, "agreement": "The slab's 3 methods with dispersion agree on the sign, and span 0.45 eV, or 14% of r²SCAN+rVV10's value. RPBE, without dispersion, has the same sign as r²SCAN+rVV10.", "zero_point_term_to_add_eV": {"r²SCAN+rVV10": 0.03}}], "rate_constants": {"about": "log₁₀ of rates in s⁻¹ over one saddle at one site, by harmonic transition-state theory. Each takes its method's energies, and r²SCAN+rVV10's quantum vibrations of the atoms that the zero-point terms cover, with those under 50 cm⁻¹ raised to that. The spread is that of the methods with dispersion. It isn't the whole error, since tunnelling, other paths, anharmonic motion and the other atoms' entropy are left out. None is given where a barrier is too low for the theory, or from a molecule that the method binds by under 3kT. They haven't been checked against measurements, and aren't rates of growth or etching.", "tables": [{"of": "From the path's start over the saddle. The molecule can desorb instead, so this doesn't rank gases by how readily they react.", "rates": [{"celsius": 100, "log10_per_second": {"r²SCAN+rVV10": 10.4, "HSE06-D3(BJ)": 10.7, "rev-vdW-DF2": 10.4, "RPBE": 10.3}, "spread_in_decades": 0.3}, {"celsius": 200, "log10_per_second": {"r²SCAN+rVV10": 10.8, "HSE06-D3(BJ)": 11.0, "rev-vdW-DF2": 10.8, "RPBE": 10.7}, "spread_in_decades": 0.2}, {"celsius": 300, "log10_per_second": {"r²SCAN+rVV10": 11.1, "HSE06-D3(BJ)": 11.2, "rev-vdW-DF2": 11.0, "RPBE": 11.0}, "spread_in_decades": 0.2}, {"celsius": 400, "log10_per_second": {"r²SCAN+rVV10": 11.2, "HSE06-D3(BJ)": 11.3, "rev-vdW-DF2": 11.2, "RPBE": 11.1}, "spread_in_decades": 0.1}]}, {"of": "Backwards from the path's end over the saddle.", "rates": [{"celsius": 100, "log10_per_second": {"r²SCAN+rVV10": 8.2, "HSE06-D3(BJ)": 7.9, "rev-vdW-DF2": 8.4, "RPBE": 8.9}, "spread_in_decades": 0.5}, {"celsius": 200, "log10_per_second": {"r²SCAN+rVV10": 9.0, "HSE06-D3(BJ)": 8.8, "rev-vdW-DF2": 9.1, "RPBE": 9.5}, "spread_in_decades": 0.3}, {"celsius": 300, "log10_per_second": {"r²SCAN+rVV10": 9.5, "HSE06-D3(BJ)": 9.3, "rev-vdW-DF2": 9.6, "RPBE": 10.0}, "spread_in_decades": 0.3}, {"celsius": 400, "log10_per_second": {"r²SCAN+rVV10": 9.9, "HSE06-D3(BJ)": 9.7, "rev-vdW-DF2": 10.0, "RPBE": 10.3}, "spread_in_decades": 0.3}]}]}, "notes": ["A separate search over sites and conformers found no product of this equation alone that lies more than 0.05 eV below this path's.", "HSE06-D3(BJ)'s exact exchange is on VASP's coarser grid (PRECFOCK = Fast). "], "states": {"about": "All of these are r²SCAN+rVV10's, unless a key names another method. An atom's number is its place in the cell, and a bonded neighbour is any atom within about 1.3 times the sum of the covalent radii, which at a saddle can be a mere contact. Energies count from the surface before the step, with any arriving gas far away. An imaginary wavenumber is from DFT's curvature along a direction that the optimiser's model gave, so its size is roughly a lower limit. A slab's gap and edges are those of the whole thin slab at its k-points, surface states and underside included, so they aren't the material's own. Where a molecule has no bound empty level, its LUMO is a state of its box. The dipole is the whole cell's, and is positive where its positive end is on top. Bader's charges are from VASP's smooth valence density, in basins that critic2 found, and in tests lay up to 0.23 e from those of our DFT code (about 6% of Si's, and 10% of H's). ", "in_order": [{"state": "the surface before the step", "is": "a minimum", "bonded_neighbours_Å": {"O71": "Al88 1.67, Al89 1.77", "Al75": "O77 1.69, O90 1.70, O79 1.79, O67 1.87"}, "bader_charges_e": {"O71": -1.61, "Al75": 2.47}, "gap_eV": {"r²SCAN+rVV10": 4.3, "HSE06-D3(BJ)": 5.36}, "band_edges_from_the_vacuum_eV": {"r²SCAN+rVV10": {"highest_filled": -7.2, "lowest_empty": -2.9}, "HSE06-D3(BJ)": {"highest_filled": -8.05, "lowest_empty": -2.69}}, "dipole_e_Å": -0.66}, {"state": "the arriving gas", "is": "a molecule of HfCl₄", "lengths_Å": {"Hf100–Cl101": 2.3}, "bonded_neighbours_Å": {"Hf100": "Cl104 2.30, Cl103 2.30, Cl102 2.30, Cl101 2.30", "Cl101": "Hf100 2.30"}, "bader_charges_e": {"Hf100": 2.32, "Cl101": -0.58}, "homo_lumo_gap_eV": {"r²SCAN+rVV10": 5.87, "HSE06-D3(BJ)": 6.8}}, {"state": "the path's start", "is": "a minimum", "energy_eV": -3.14, "lengths_Å": {"Hf100–O71": 2.13, "Cl101–Al75": 2.34, "Hf100–Cl101": 2.56}, "bonded_neighbours_Å": {"O71": "Al88 1.77, Al89 1.91, Hf100 2.13", "Al75": "O90 1.76, O77 1.76, O79 1.79, O67 1.98, Cl101 2.34", "Hf100": "O71 2.13, O90 2.14, Cl104 2.35, Cl103 2.35, Cl101 2.56, Cl102 2.57", "Cl101": "Al75 2.34, Hf100 2.56"}, "bader_charges_e": {"O71": -1.53, "Al75": 2.48, "Hf100": 2.47, "Cl101": -0.72, "sum over the atoms from the gas": -0.21}, "gap_eV": {"r²SCAN+rVV10": 4.37, "HSE06-D3(BJ)": 5.45}, "dipole_e_Å": -0.97, "other_bonds_since_the_reactants": "Al63–O77, Al88–Cl102 and O90–Hf100 formed"}, {"state": "the saddle", "is": "a saddle", "energy_eV": -3.01, "lengths_Å": {"Hf100–O71": 2.19, "Cl101–Al75": 2.24, "Hf100–Cl101": 2.81}, "angles_deg": {"Cl101–Hf100–O71": 128, "Hf100–Cl101–Al75": 81}, "bonded_neighbours_Å": {"O71": "Al88 1.77, Al89 1.85, Hf100 2.19", "Al75": "O77 1.77, O90 1.80, O79 1.83, O67 1.89, Cl101 2.24", "Hf100": "O90 2.06, O71 2.19, Cl103 2.31, Cl104 2.35, Cl102 2.58, Cl101 2.81", "Cl101": "Al75 2.24, Hf100 2.81"}, "bader_charges_e": {"O71": -1.54, "Al75": 2.48, "Hf100": 2.44, "Cl101": -0.76, "sum over the atoms from the gas": -0.22}, "gap_eV": {"r²SCAN+rVV10": 4.41, "HSE06-D3(BJ)": 5.55}, "dipole_e_Å": -0.88, "other_bonds_since_the_reactants": "Al63–O77, Al88–Cl102 and O90–Hf100 formed"}, {"state": "the path's end", "is": "a minimum", "energy_eV": -3.3, "lengths_Å": {"Hf100–O71": 2.12, "Cl101–Al75": 2.22, "Hf100–Cl101": 3.93}, "bonded_neighbours_Å": {"O71": "Al88 1.76, Al89 1.89, Hf100 2.12", "Al75": "O77 1.80, O90 1.80, O79 1.85, O67 1.91, Cl101 2.22", "Hf100": "O90 1.98, O71 2.12, Cl103 2.30, Cl104 2.34, Cl102 2.50", "Cl101": "Al75 2.22"}, "bader_charges_e": {"O71": -1.53, "Al75": 2.48, "Hf100": 2.44, "Cl101": -0.81, "sum over the atoms from the gas": -0.29}, "gap_eV": {"r²SCAN+rVV10": 4.38, "HSE06-D3(BJ)": 5.55}, "dipole_e_Å": -0.61, "other_bonds_since_the_reactants": "Al63–O77, Al88–Cl102 and O90–Hf100 formed, and Al54–O90 parted"}]}, "structures": {"about": "Positions in Å of the reacting groups and the atoms that hold them, with the vacuum along +z. The slab is periodic in its plane, so two bonded atoms may be printed a cell apart. The minima and saddles are r²SCAN+rVV10's.", "the path's start": "O67 7.59 2.69 13.58; O71 8.85 6.51 16.30; Al75 8.83 2.54 15.11; O77 9.15 0.84 14.78; O79 10.35 2.94 14.25; Al88 10.55 6.80 15.92; Al89 7.63 5.70 15.07; O90 8.60 4.23 15.57; Hf100 8.82 4.83 17.61; Cl101 8.90 2.28 17.44; Cl102 11.23 5.72 17.77; Cl103 6.52 5.32 17.78; Cl104 9.05 4.58 19.94", "the saddle": "O67 7.56 2.72 13.54; O71 8.78 6.52 16.25; Al75 8.70 2.52 15.03; O77 9.16 0.83 14.75; O79 10.31 2.93 14.25; Al88 10.49 6.86 15.92; Al89 7.65 5.73 15.02; O90 8.70 4.25 15.52; Hf100 8.83 4.73 17.52; Cl101 7.67 2.22 17.00; Cl102 11.03 6.03 17.92; Cl103 6.80 5.42 18.38; Cl104 9.81 3.42 19.21", "the path's end": "O67 7.53 2.75 13.52; O71 8.83 6.49 16.24; Al75 8.62 2.50 15.07; O77 9.22 0.84 14.70; O79 10.22 2.98 14.28; Al88 10.50 6.92 15.85; Al89 7.63 5.63 15.06; O90 8.46 4.14 15.80; Hf100 9.17 4.83 17.52; Cl101 7.14 1.62 16.48; Cl102 11.16 6.28 17.95; Cl103 7.46 5.00 19.05; Cl104 10.42 2.88 17.87"}, "run_times": ["search for the step's paths with the learned potential PET-MAD and D3(BJ) (104 atoms): 4,105 s on 16 vCPUs (AMD EPYC).", "first guesses at the step's saddles with the learned potential PET-MAD and D3(BJ) (104 atoms): 422 s on 16 vCPUs (AMD EPYC).", "searches for saddles and their ends with a learned potential, and not DFT, 3 runs (104 atoms): 23 to 216 s each on one shared H100.", "turning groups about their bonds, with no energies: 2 s on 4 vCPUs (AMD EPYC).", "relaxations with a learned potential, and not DFT, 2 runs (104 atoms): 32 to 50 s each on one shared H100.", "checks of the proposed structures with the learned potential PET-MAD and D3(BJ), 2 runs (104 atoms): 32 to 305 s each on 8 vCPUs (AMD EPYC).", "r²SCAN+rVV10 relaxation in VASP, with the learned potential PET-MAD choosing the steps, 5 runs (99 to 104 atoms): 165 to 331 s each on 32 vCPUs (AMD EPYC, Intel Xeon).", "r²SCAN+rVV10 single point in VASP, after a rough start in RPBE, 8 runs (99 to 104 atoms): 193 to 614 s each on 32 vCPUs (AMD EPYC, Intel Xeon).", "r²SCAN+rVV10 relaxation of a molecule in VASP, with the learned potential PET-MAD choosing the steps (5 atoms): 147 s on 8 vCPUs (AMD EPYC).", "r²SCAN+rVV10 single point of a molecule in VASP, after a rough start in RPBE (5 atoms): 165 s on 8 vCPUs (AMD EPYC).", "r²SCAN+rVV10 search for saddles and their ends in VASP, with the learned potential PET-MAD choosing the steps (104 atoms): 2,951 s on 32 vCPUs (AMD EPYC).", "search for the lowest product with the learned potential PET-MAD and D3(BJ) (104 atoms): 740 s on 16 vCPUs (AMD EPYC).", "rev-vdW-DF2 single point of a molecule in VASP, after a rough start in RPBE (5 atoms): 198 s on 8 vCPUs (AMD EPYC).", "RPBE single point of a molecule in VASP, after a rough start in RPBE (5 atoms): 29 s on 8 vCPUs (Intel Xeon).", "HSE06-D3(BJ) single point of a molecule in VASP, after a rough start in RPBE (5 atoms): 45 s on 8 vCPUs (Intel Xeon).", "rev-vdW-DF2 single point in VASP, after a rough start in RPBE, 4 runs (99 to 104 atoms): 143 to 571 s each on 16 vCPUs (AMD EPYC, Intel Xeon).", "RPBE single point in VASP, after a rough start in RPBE, 4 runs (99 to 104 atoms): 148 to 372 s each on 16 vCPUs (AMD EPYC, Intel Xeon).", "HSE06-D3(BJ) single point in VASP, after a rough start in RPBE, 4 runs (99 to 104 atoms): 242 to 1,180 s each on 32 vCPUs (AMD EPYC, Intel Xeon).", "r²SCAN+rVV10 force constants by finite differences in VASP, 4 runs (99 to 104 atoms): 1,688 to 4,072 s each on 32 vCPUs (AMD EPYC, Intel Xeon).", "r²SCAN+rVV10 force constants by finite differences in VASP (5 atoms): 1,186 s on 8 vCPUs (Intel Xeon)."]}